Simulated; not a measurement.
{"formula": "W3MoSe4S4", "space_group": "P3m1", "property": "band gap", "method": {"name": "HSE06, without phonons or spin–orbit coupling, but for the values that name the coupling", "program": "dft", "known_error": "In our tests on 150 semiconductors to which it gave 1 to 4 eV, HSE06 missed the measured gap by 0.3 eV on average, and was up to about 1 eV too narrow in ionic ones."}, "notes": ["The change that spin–orbit coupling makes to the gap is from HSE06 made self-consistent with it.", "In our tests on 16 gaps under 4 eV, HSE06 with the coupling was 0.2 eV narrower than measured on average, and it can be 1 eV narrower in an ionic crystal."], "caution": "The crystal's structure or ground state is in some doubt; see the notes after the results.", "values": {"band_gap_eV": 1.21, "gap_type": "indirect", "valence_top_at": "Γ", "conduction_bottom_at": "K", "least_direct_gap_eV": 1.27, "least_direct_gap_at": "K", "band_gap_with_spin_orbit_eV": 0.97, "gap_type_with_spin_orbit": "direct, or nearly so", "least_direct_gap_with_spin_orbit_eV": 0.97}, "structure": {"cell": {"a": 3.232, "c": 25.643}, "sites": [["W", "1a", 0, 0, 0], ["W", "1a", 0, 0, 0.4918], ["W", "1b", "1/3", "2/3", 0.2501], ["Mo", "1b", "1/3", "2/3", 0.7416], ["Se", "1a", 0, 0, 0.6759], ["Se", "1a", 0, 0, 0.8072], ["Se", "1b", "1/3", "2/3", 0.0659], ["Se", "1b", "1/3", "2/3", 0.9341], ["S", "1a", 0, 0, 0.1899], ["S", "1a", 0, 0, 0.3102], ["S", "1b", "1/3", "2/3", 0.4316], ["S", "1b", "1/3", "2/3", 0.5519]], "relaxed_in": "r²SCAN+rVV10", "starting_structure": "a calculated one from the Alexandria database"}, "ground_state": {"method": "r²SCAN+rVV10", "program": "dft", "energy_above_hull_meV_per_atom": 14, "band_gap_eV": 0.87, "band_gap_with_spin_orbit_eV": 0.74, "magnetic_order": "none"}, "notes_on_the_results": {"notes": ["The remaining notes are on the crystal's structure and ground state.", "The crystal's relaxation moved far from the starting structure."]}, "run_times": {"this_property": ["HSE06 single point with band energies, 2 runs (12 atoms): 18 s (25 k-points, bands at 1 k-point) and 89 s (144 k-points, bands at 3 k-points) on 16 vCPUs (AMD EPYC).", "HSE06 single point (12 atoms, 144 k-points): 35 s on 16 vCPUs (AMD EPYC).", "HSE06+SOC single point with band energies (12 atoms, 25 k-points, bands at 1 k-point): 1.8 min on 16 vCPUs (AMD EPYC).", "Together these used 66 vCPU-minutes."]}}